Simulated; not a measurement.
{"formula": "LaYMg2Ag4", "space_group": "R-3m", "property": "phonon-limited electrical resistivity", "method": {"name": "Harmonic phonons and their coupling to the electrons by linear response in r²SCAN, without spin–orbit coupling, and then the Boltzmann equation, whose result our own script scales to the converged plasma energy", "program": "dft", "known_error": "In our tests it gave 0.35 to 1.6 times the measured resistivities of 37 compounds, and typically 0.85 times."}, "notes": ["La and Y are ordered here on sites with like surroundings, over which a real sample may mix them at random. The resistivity is the ordered model's. Scattering by disorder is left out, and can far outweigh the phonons', so the disordered alloy's may be many times higher.", "The mesh of phonons stands for a supercell 14 Å wide. The electrons' smearing of 0.4 eV, with which the phonons were calculated, can hide a weak charge-density wave. For the sums over the Fermi surface, the phonons and their coupling were interpolated onto a much denser mesh.", "The resistivity that is given without an axis is the inverse of the conductivity's mean over directions, the mean free path is a mean too, and the plasma energy a root mean square.", "The wire is a square one along the best of three directions at right angles, whose walls scatter every electron diffusely. Wires in other directions may differ: in our two tests on cubic metals, they gave up to 7% more in NiAl, and about twice as much in ReO₃.", "In our tests on 20 superconductors, λ in r²SCAN was typically 1.5 times the value inferred from experiment."], "caution": "Some of these results are doubtful; see the notes after them.", "values": {"resistivity_300K_microohm_cm": 38, "resistivity_by_axis_300K_microohm_cm": {"a": 34, "c": 50}, "resistivity_rise_300K_percent_per_K": 0.34, "resistivity_77K_microohm_cm": 8.2, "resistivity_of_8nm_wire_along_best_of_three_axes_300K_microohm_cm": 47, "current_weighted_mean_free_path_300K_nm": 3.7, "drude_lifetime_300K_fs": 6.2, "electronic_thermal_conductivity_by_wiedemann_franz_300K_W_per_m_K": 19, "plasma_energy_eV": 4.6, "plasma_energy_by_axis_eV": {"a": 4.9, "c": 3.8}, "root_mean_square_fermi_speed_1e6_m_per_s": 0.48, "states_of_both_spins_at_fermi_level_per_eV_per_atom": 0.78, "electron_phonon_coupling_lambda": 0.73, "transport_electron_phonon_coupling": 0.7, "phonon_energy_below_which_half_of_the_transport_coupling_lies_meV": 6.4, "phonon_energy_below_which_half_of_the_resistivity_at_77K_lies_meV": 5.6}, "structure": {"cell": {"a": 4.859, "c": 26.501}, "sites": [["La", "3a", 0, 0, 0], ["Y", "3b", 0, 0, 0.5], ["Mg", "6c", 0, 0, 0.2443], ["Ag", "6c", 0, 0, 0.1199], ["Ag", "6c", 0, 0, 0.39]], "relaxed_in": "r²SCAN", "starting_structure": "a calculated one from the Alexandria database"}, "ground_state": {"method": "r²SCAN", "program": "dft", "energy_above_hull_meV_per_atom": 16, "magnetic_order": "none"}, "notes_on_the_results": {"notes": ["In μΩ cm, the resistivity is 1207 times the transport coupling, λ_tr, over the square of the plasma energy in eV, times 0.99 for how fully 300 K excites the phonons, and times 0.96 for the rest: the current favours the states that scatter least, and the bands change within kT of the Fermi level. The rise with temperature and the value at 77 K are by Ziman's formula, which at 77 K lay 10 to 80% above the full Boltzmann equation in our tests.", "The mean free path isn't scaled to the converged plasma energy, and its convergence with the mesh for the Fermi surface wasn't checked. With an eighth of the points on the mesh for the Fermi surface, the resistivity comes out within 1%, and the wire's differs by 1%. The full mesh's density of states is within 3% of the converged one. The phonons' own mesh wasn't refined. At q = (0, 0, 1.5) and q = (0.5, 0, 0.5) in the reciprocal axes of the cell that is given, where a distortion would double the primitive cell, the phonons are merely interpolated, so an instability there could be missed."]}, "run_times": {"this_property": ["r²SCAN single point, 2 runs (8 atoms): 11 s (50 k-points) and 33 s (500 k-points) on 4 vCPUs (Intel Xeon).", "r²SCAN relaxation (8 atoms, 256 k-points, 3 steps): 6 s on 16 vCPUs (Intel Xeon).", "r²SCAN DFPT electron–phonon coupling with its ground state, Boltzmann resistivity and Eliashberg equations (8 atoms, 128 k-points, 16-point q-mesh, 3,456-point fine k- and q-mesh): 16 min on 60 vCPUs (Intel Xeon).", "Together these used 16 vCPU-hours."]}}